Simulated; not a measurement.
{"formula": "Hf2Rh3In", "space_group": "P4/mmm", "property": "orbital make-up of the electronic states", "method": {"name": "r²SCAN, with Löwdin's projections of the states", "program": "our DFT code", "known_error": "In our tests on 61 crystals, our DFT code and VASP agreed within 0.05 eV on a centre and 1 point on a share nine times in ten, but another choice of orbitals often changes a share by 10 to 60% of itself, and typically moves a centre by 0.1 eV, or by 0.3 for an early metal's d and 0.7 for a metal's p."}, "notes": ["Our DFT code projects the states on free atoms' orbitals, made orthogonal by Löwdin's method, and our own script averages over energy, so counts and shares are approximate.", "A shell's centre is the mean energy of the middle 80% of its filled states, over all its element's atoms, and its marks are the means around their 10% and 90% points. Its count includes its share of the bonds, so a formally empty shell has one too.", "Energies are from the Fermi level, and states are counted down to −12 eV, or −17 for Hf 5d, In 5s and In 5p. A shell may have gaps between its marks, so its centre is a mean and needn't be a level. Weight in a distant band can pull a mark far out, and the centre too.", "Densities of states are of both spins, and are converged to about 5%, except beside narrow peaks and in dips. Those at the Fermi level are averaged over about 0.1 eV, so beside a steep edge they take in its tail.", "The rest of the states lies in shells that aren't named, such as most elements' outer s, or in no orbital, as between the atoms. Most metals' empty p shells aren't projected on, so their neighbours' counts and shares take in part of that weight.", "These states are calculated without spin–orbit coupling, which would split Hf 5d and In 5p."], "values": {"filled_shells": {"Hf 5d": {"electrons_per_atom": 2.8, "centre_eV": -3.42, "lower_mark_eV": -5.2, "upper_mark_eV": -1.0}, "Rh 4d": {"electrons_per_atom": 8.3, "centre_eV": -3.21, "lower_mark_eV": -4.8, "upper_mark_eV": -1.7}, "In 5s": {"electrons_per_atom": 1.1, "centre_eV": -6.92, "lower_mark_eV": -9.1, "upper_mark_eV": -2.5}, "In 5p": {"electrons_per_atom": 2.1, "centre_eV": -4.03, "lower_mark_eV": -7.3, "upper_mark_eV": -1.1}}, "states_at_the_fermi_level_per_eV_per_atom": 0.54, "mean_states_per_eV_per_atom_in_ranges_from_the_fermi_level": {"−1.5 to 0 eV": 0.38, "−0.3 to 0 eV": 0.54, "0 to 0.3 eV": 0.6, "0 to 1.5 eV": 0.77}, "shares_at_the_fermi_level_percent": {"Rh 4d": 44, "Hf 5d": 28, "In 5p": 8, "In 5s": 3, "the rest": 17}, "states_at_the_fermi_level_per_eV_per_atom_of_its_element": {"Hf 5d": 0.46, "Rh 4d": 0.48, "In 5s": 0.094, "In 5p": 0.26}}, "structure": {"cell": {"a": 3.319, "c": 9.299}, "sites": [["Hf", "2g", 0, 0, 0.1717], ["Rh", "1c", 0.5, 0.5, 0], ["Rh", "2h", 0.5, 0.5, 0.3268], ["In", "1b", 0, 0, 0.5]], "relaxed_in": "r²SCAN", "starting_structure": "a calculated one from the Alexandria database"}, "ground_state": {"method": "r²SCAN", "program": "our DFT code", "energy_above_hull_meV_per_atom": 60, "magnetic_order": "none"}, "notes_on_the_results": {"notes": ["Within 1.5 eV of the Fermi level the density of states, per eV and atom and averaged over about 0.1 eV, is highest (1.15) at +0.60 eV. It stays above half of that from +0.08 to +1.18 eV. Within 1.5 eV of the Fermi level it is lowest (0.23) at −0.80 eV."]}, "run_times": {"this_property": ["Our DFT code, r²SCAN single point with density of states (6 atoms, 484 k-points, 2,800-point k-mesh for the density of states): 53 s on 4 vCPUs (Intel Xeon)."]}}